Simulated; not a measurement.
{"formula": "AgSeF6", "space_group": "Fm-3m", "property": "Bader charges", "method": {"name": "r²SCAN, with Bader's analysis of the density", "program": "our DFT code", "known_error": "In our tests on over 100 crystals, our DFT code's and VASP's mean charges of an element differed by 0.01 e in the median, and by about 0.3 e at most, in perchlorates, where our DFT code's match a calculation with all the electrons."}, "notes": ["A Bader charge is not an oxidation state: in a salt it's usually smaller, and in an alloy it also counts how the atoms share the space.", "Our own script averages the atoms' charges, and gives any maximum of the density on a bond between two like atoms of a non-metal or metalloid to those atoms.", "Electrons between the atoms, as in an electride, count as an atom's unless the density has a maximum there."], "caution": "The crystal's structure or ground state is in some doubt; see the notes after the results.", "values": {"mean_charges_e": {"Ag": 1.09, "Se": 2.63, "F": -0.62}, "mean_basin_volumes_Å3": {"Ag": 17.3, "Se": 8.2, "F": 15.7}}, "structure": {"cell": {"a": 8.286}, "sites": [["Ag", "4a", 0, 0, 0], ["Se", "4b", 0.5, 0.5, 0.5], ["F", "24e", 0.2749, 0, 0]], "relaxed_in": "r²SCAN", "starting_structure": "a calculated one, made by putting other elements into a structure from the Materials Project or the Crystallography Open Database and relaxing it with the learned potential PET-OMat"}, "ground_state": {"method": "r²SCAN", "program": "our DFT code", "energy_above_hull_meV_per_atom": 74, "magnetic_order": "none"}, "notes_on_the_results": {"notes": ["The basins leave out 16% of the cell, where the density is under 0.001 electrons per bohr³.", "The remaining notes are on the crystal's structure and ground state.", "In our runs, under 1% of the halogen-rich crystals that began from a measured structure were metals without moments. So the real crystal may distort, split its valences or take moments, and have a gap, though HSE06 seldom opened one in such a metal's own structure."]}, "run_times": {"this_property": ["Our DFT code, r²SCAN single point with Bader charges (8 atoms, 9×9×9 k-mesh): 8 s on 4 vCPUs (AMD EPYC)."]}}